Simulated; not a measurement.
{"formula": "GdAcV2O8", "space_group": "I-4m2", "property": "Mössbauer parameters", "of": {"nucleus": "155Gd"}, "method": {"name": "r²SCAN", "program": "dft", "known_error": "In our tests its isomer shifts missed 17 measured ones by 0.02 mm/s on average, of a range of 0.7."}, "notes": ["The parameters are for atoms at rest. Velocities are for the γ ray of 86.5 keV. The coupling is eQVzz, for the ground level's tabulated quadrupole moment Q of +1270 mb (Stone, IAEA, INDC(NDS)-0833, 2021).", "The isomer shift is against a source in SmPd₃, from the density at the nucleus by a straight line that is fitted to the measured shifts of 17 sites. Thirteen of those sites are in closely related silicides, and none is in an oxide. In our tests on three metals, Vzz was 0.4 to 1.6 times the measured one.", "Spin–orbit coupling is left out, which can move the gradients at and beside Gd. In our tests it moved some heavy elements' by next to nothing, and Bi's in Bi₂Se₃ by over half.", "The gradients are those of the magnetic state, whose order, uneven filling of the orbitals or slight distortion can give a site a gradient or an asymmetry that the structure's symmetry forbids.", "The remaining notes are on the crystal's structure and ground state.", "In a wide-gap oxide of Ti, V, Nb, Ta, Mo or W, the gap in r²SCAN is typically 0 to 15% below the measured edge of absorption, by our tests.", "r²SCAN can choose the wrong magnetic order, or give one to a crystal that really has none."], "caution": "The crystal's structure or ground state is in some doubt; see the notes after the results.", "values": {"sites": {"Gd": {"isomer_shift_mm_per_s": 0.66, "quadrupole_coupling_mm_per_s": -0.81, "Vzz_1e21_V_per_m2": -1.84, "asymmetry": 0, "Vzz_axis": "along c"}}}, "structure": {"cell": {"a": 7.44, "c": 6.522}, "sites": [["Gd", "2a", 0, 0, 0], ["Ac", "2c", 0, 0.5, 0.25], ["V", "2b", 0, 0, 0.5], ["V", "2d", 0, 0.5, 0.75], ["O", "8i", 0.172, 0, 0.6736], ["O", "8i", 0.3167, 0, 0.0902]], "relaxed_in": "r²SCAN", "starting_structure": "a guess, made by putting other elements into another crystal's structure, and relaxing or resizing it with learned potentials"}, "ground_state": {"method": "r²SCAN", "program": "dft", "energy_above_hull_meV_per_atom": 29, "magnetic_order": "ferromagnetic", "kind_of_order_is_decided_in_this_method": false}, "notes_on_the_results": {"notes": ["No hyperfine field is given, since in our tests at Eu and Gd its contact part was 3 to 8 times the whole measured field.", "The remaining notes are on the crystal's structure and ground state.", "The magnetic order is undecided, since the lowest states are too close to rank with confidence."]}, "run_times": {"this_property": ["r²SCAN single point with electric field gradients (12 atoms, 256 k-points, spin-polarised): 35 s on 4 vCPUs (AMD EPYC)."]}}